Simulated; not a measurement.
{"formula": "BaMgAg2Zn2", "space_group": "P-3m1", "property": "electric field gradients and quadrupole couplings", "method": {"name": "r²SCAN", "program": "dft", "known_error": "In our tests on 74 crystals, 83 quadrupole couplings of various elements lay typically 10% from the measured ones, and within 25% four times in five, though small ones can be far off."}, "notes": ["The gradients are for atoms at rest. Vzz is the tensor's principal value of largest size. A coupling is the size of eQVzz/h, for the isotope's tabulated quadrupole moment Q (Stone, IAEA, INDC(NDS)-0833, 2021)."], "caution": "Some of these results are doubtful; see the notes after them.", "structure": {"cell": {"a": 4.58, "c": 7.675}, "sites": [["Ba", "1a", 0, 0, 0], ["Mg", "1b", 0, 0, 0.5], ["Ag", "2d", "1/3", "2/3", 0.3262], ["Zn", "2d", "1/3", "2/3", 0.6824]], "relaxed_in": "r²SCAN", "starting_structure": "a calculated one from the Alexandria database"}, "values": {"sites": {"Ba": {"Vzz_1e21_V_per_m2": -8.61, "asymmetry": 0.0, "isotope": "137Ba", "quadrupole_coupling_size_MHz": 49.1, "highest_NQR_line_MHz": 24.6}, "Mg": {"Vzz_1e21_V_per_m2": 0.97, "asymmetry": 0.0, "isotope": "25Mg", "quadrupole_coupling_size_MHz": 4.68, "highest_NQR_line_MHz": 1.4}, "Ag": {"Vzz_1e21_V_per_m2": 7.13, "asymmetry": 0.0}, "Zn": {"Vzz_1e21_V_per_m2": 4.31, "asymmetry": 0.0, "Vzz_axis": "along c (towards a neighbouring Ag)", "isotope": "67Zn", "quadrupole_coupling_size_MHz": 12.7, "highest_NQR_line_MHz": 3.82}}}, "ground_state": {"method": "r²SCAN", "program": "dft", "energy_above_hull_meV_per_atom": 34, "magnetic_order": "none"}, "notes_on_the_results": {"notes": ["At Ba, Mg and Ag, a coarser mesh of k-points may change the gradient by up to a quarter, or by 0.04 × 10²¹ V/m² where it is small."]}, "run_times": {"this_property": ["r²SCAN single point with electric field gradients (6 atoms, 3,564 k-points): 17 s on 16 vCPUs (AMD EPYC).", "r²SCAN single point with electric field gradients (6 atoms, 1,728 k-points): 26 s on 4 vCPUs (AMD EPYC).", "Together these used 6.3 vCPU-minutes."]}}